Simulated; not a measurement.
{"series": "XPS shifts: split H₂ molecules in amorphous In₂O₃", "what_changes": "the site", "about": "These values are gathered from the members' own records, and the series may have further members that aren't given here. A pair of members is compared in the methods that have both. The methods disagree on it if two put it in opposite orders, each by more than any stated margin, and it's otherwise too close to tell if one is within that margin. Signs are counted likewise. A percentage is null where the mean size is within the margin. Agreement between methods doesn't show that they're right.", "quantities": [{"quantity": "the change from the perfect film in the mean initial-state shift of the O other than a hydroxyl's within 4 Å of the defect at charge 0, in eV", "methods_and_checks": ["Plane-wave PAW DFT in VASP 6.6.1, with the potentials In_d, Ga_d_GW, Zn, O and H, at 450 eV, in a periodic amorphous cell of about 72 metal atoms, made self-consistent at the one k-point (¼, ¼, ¼). Each run begins with a rough one in PBEsol, which in a charged cell gives a BRMIX warning, as it starts from neutral atoms. Every run is a single point at a structure that r²SCAN relaxed in our DFT code, in a cell that a learned potential had quenched. A defect's structure is a minimum from a search about one site. It needn't be the lowest there, nor its charge the stable one. The cell has one defect for about 100 O, and a uniform background cancels any charge. Its O are matched to the perfect film's by the least movement, which also names any vacant site, and a distance from the defect is from the nearest of that site and its H. r²SCAN and LAK are meta-GGAs, and HSE06 is a screened hybrid. A shift is a core electron's binding energy, as XPS sees it, less its element's mean in the perfect cell. An initial-state shift has no hole, and is that of the depth of r²SCAN's 1s level, for the metals too. A shift with the hole comes from the cost in total energy of taking an electron from one atom's O 1s, In 3d, Ga 2p or Zn 2p shell and out of the cell, while the valence electrons relax, without spin, and the atoms and the other core electrons are held. That cost less the 1s level's depth is set against its mean over eight O, or two atoms of that metal, drawn at random from the perfect cell, and the difference is added to the initial-state shift. A defect's cell is aligned with the perfect one on the levels of the half of the atoms that lie furthest from the defect. The atoms described are any hydroxyl's O, the nearest metal to any H on metal and, where electrons are trapped, the nearby metal or pair of metals whose spheres gain most s electrons in r²SCAN. Beside an H, those must also match the metals that hold the electrons in our DFT code. If that leaves no O or no metal, the most changed one is added, which is that within 4 Å whose 1s level the defect moves most, up or down. In, Ga and Zn count as bonded to O within 2.65, 2.35 and 2.5 Å, and to H within 2.45, 2.2 and 2.25, and H to O within 1.3. An initial-state shift can have the wrong sign beside a defect: in our first 450 or so defects, r²SCAN's hole added 0.4 to 1.0 eV at a hydroxyl, and took 0.3 to 1.0 eV from a metal with trapped electrons, 0.2 ± 0.1 from a hydride's metal and 0.1 ± 0.2 from an O beside a vacancy. Beside a charged defect that was alone, with no free carriers, the shifts would be roughly 0.2 eV higher for each positive charge and lower for each negative one, which can be 100% of them, and that isn't added. The few drawn atoms leave the zero of the shifts with a hole unsure by about 0.04 eV, or 8% of a shift of 0.5 eV. In five defects' cells, a cutoff of 600 eV or four k-points moved r²SCAN's shifts by at most 0.01 eV, or 2% of their mean size. Between gases, such shifts were within about 5% of those of PySCF with all electrons, though each metal had only two or three gases. No larger cell was tried, and no second code has repeated a film. Against hydroxyls' measured O 1s shifts in eight crystalline hydroxides and oxyhydroxides, r²SCAN's were 14% (0.16 eV) off on average, mostly too small, which passes our bar of 25%. LAK's and HSE06's were 12% off. In amorphous InGaZnO₄, ZnGa₂O₄ and ZnAl₂O₄, seven separations of O 1s from a metal's line, less the same in that metal's own oxide, were 92% (0.23 eV) off in r²SCAN, which misses that bar, though the sources themselves scatter by 0.1 to 0.3 eV. The shifts of metal–metal bonds in GaSe and InSe had the right sign and were 33% too small, but are too few for a test. No shift at a vacancy or a hydride was checked."], "members": [{"member": "cell 3, site 151", "note": "Its form leaves a lasting rearrangement of the film.", "r²SCAN": -0.18}, {"member": "cell 4, site 80", "note": "Its form leaves a lasting rearrangement of the film.", "r²SCAN": -0.01}]}, {"quantity": "the change from the perfect film in the number of the cell's O other than a hydroxyl's with an initial-state shift of over +0.8 eV at charge 0", "methods_and_checks": ["Plane-wave PAW DFT in VASP 6.6.1, with the potentials In_d, Ga_d_GW, Zn, O and H, at 450 eV, in a periodic amorphous cell of about 72 metal atoms, made self-consistent at the one k-point (¼, ¼, ¼). Each run begins with a rough one in PBEsol, which in a charged cell gives a BRMIX warning, as it starts from neutral atoms. Every run is a single point at a structure that r²SCAN relaxed in our DFT code, in a cell that a learned potential had quenched. A defect's structure is a minimum from a search about one site. It needn't be the lowest there, nor its charge the stable one. The cell has one defect for about 100 O, and a uniform background cancels any charge. Its O are matched to the perfect film's by the least movement, which also names any vacant site, and a distance from the defect is from the nearest of that site and its H. r²SCAN and LAK are meta-GGAs, and HSE06 is a screened hybrid. A shift is a core electron's binding energy, as XPS sees it, less its element's mean in the perfect cell. An initial-state shift has no hole, and is that of the depth of r²SCAN's 1s level, for the metals too. A shift with the hole comes from the cost in total energy of taking an electron from one atom's O 1s, In 3d, Ga 2p or Zn 2p shell and out of the cell, while the valence electrons relax, without spin, and the atoms and the other core electrons are held. That cost less the 1s level's depth is set against its mean over eight O, or two atoms of that metal, drawn at random from the perfect cell, and the difference is added to the initial-state shift. A defect's cell is aligned with the perfect one on the levels of the half of the atoms that lie furthest from the defect. The atoms described are any hydroxyl's O, the nearest metal to any H on metal and, where electrons are trapped, the nearby metal or pair of metals whose spheres gain most s electrons in r²SCAN. Beside an H, those must also match the metals that hold the electrons in our DFT code. If that leaves no O or no metal, the most changed one is added, which is that within 4 Å whose 1s level the defect moves most, up or down. In, Ga and Zn count as bonded to O within 2.65, 2.35 and 2.5 Å, and to H within 2.45, 2.2 and 2.25, and H to O within 1.3. An initial-state shift can have the wrong sign beside a defect: in our first 450 or so defects, r²SCAN's hole added 0.4 to 1.0 eV at a hydroxyl, and took 0.3 to 1.0 eV from a metal with trapped electrons, 0.2 ± 0.1 from a hydride's metal and 0.1 ± 0.2 from an O beside a vacancy. Beside a charged defect that was alone, with no free carriers, the shifts would be roughly 0.2 eV higher for each positive charge and lower for each negative one, which can be 100% of them, and that isn't added. The few drawn atoms leave the zero of the shifts with a hole unsure by about 0.04 eV, or 8% of a shift of 0.5 eV. In five defects' cells, a cutoff of 600 eV or four k-points moved r²SCAN's shifts by at most 0.01 eV, or 2% of their mean size. Between gases, such shifts were within about 5% of those of PySCF with all electrons, though each metal had only two or three gases. No larger cell was tried, and no second code has repeated a film. Against hydroxyls' measured O 1s shifts in eight crystalline hydroxides and oxyhydroxides, r²SCAN's were 14% (0.16 eV) off on average, mostly too small, which passes our bar of 25%. LAK's and HSE06's were 12% off. In amorphous InGaZnO₄, ZnGa₂O₄ and ZnAl₂O₄, seven separations of O 1s from a metal's line, less the same in that metal's own oxide, were 92% (0.23 eV) off in r²SCAN, which misses that bar, though the sources themselves scatter by 0.1 to 0.3 eV. The shifts of metal–metal bonds in GaSe and InSe had the right sign and were 33% too small, but are too few for a test. No shift at a vacancy or a hydride was checked."], "members": [{"member": "cell 3, site 151", "note": "Its form leaves a lasting rearrangement of the film.", "r²SCAN": 0.0}, {"member": "cell 4, site 80", "note": "Its form leaves a lasting rearrangement of the film.", "r²SCAN": 0.0}]}, {"quantity": "the In 3d shift of the nearest metal to an H on metal at charge 0, with the hole, in eV", "methods_and_checks": ["Plane-wave PAW DFT in VASP 6.6.1, with the potentials In_d, Ga_d_GW, Zn, O and H, at 450 eV, in a periodic amorphous cell of about 72 metal atoms, made self-consistent at the one k-point (¼, ¼, ¼). Each run begins with a rough one in PBEsol, which in a charged cell gives a BRMIX warning, as it starts from neutral atoms. Every run is a single point at a structure that r²SCAN relaxed in our DFT code, in a cell that a learned potential had quenched. A defect's structure is a minimum from a search about one site. It needn't be the lowest there, nor its charge the stable one. The cell has one defect for about 100 O, and a uniform background cancels any charge. Its O are matched to the perfect film's by the least movement, which also names any vacant site, and a distance from the defect is from the nearest of that site and its H. r²SCAN and LAK are meta-GGAs, and HSE06 is a screened hybrid. A shift is a core electron's binding energy, as XPS sees it, less its element's mean in the perfect cell. An initial-state shift has no hole, and is that of the depth of r²SCAN's 1s level, for the metals too. A shift with the hole comes from the cost in total energy of taking an electron from one atom's O 1s, In 3d, Ga 2p or Zn 2p shell and out of the cell, while the valence electrons relax, without spin, and the atoms and the other core electrons are held. That cost less the 1s level's depth is set against its mean over eight O, or two atoms of that metal, drawn at random from the perfect cell, and the difference is added to the initial-state shift. A defect's cell is aligned with the perfect one on the levels of the half of the atoms that lie furthest from the defect. The atoms described are any hydroxyl's O, the nearest metal to any H on metal and, where electrons are trapped, the nearby metal or pair of metals whose spheres gain most s electrons in r²SCAN. Beside an H, those must also match the metals that hold the electrons in our DFT code. If that leaves no O or no metal, the most changed one is added, which is that within 4 Å whose 1s level the defect moves most, up or down. In, Ga and Zn count as bonded to O within 2.65, 2.35 and 2.5 Å, and to H within 2.45, 2.2 and 2.25, and H to O within 1.3. An initial-state shift can have the wrong sign beside a defect: in our first 450 or so defects, r²SCAN's hole added 0.4 to 1.0 eV at a hydroxyl, and took 0.3 to 1.0 eV from a metal with trapped electrons, 0.2 ± 0.1 from a hydride's metal and 0.1 ± 0.2 from an O beside a vacancy. Beside a charged defect that was alone, with no free carriers, the shifts would be roughly 0.2 eV higher for each positive charge and lower for each negative one, which can be 100% of them, and that isn't added. The few drawn atoms leave the zero of the shifts with a hole unsure by about 0.04 eV, or 8% of a shift of 0.5 eV. In five defects' cells, a cutoff of 600 eV or four k-points moved r²SCAN's shifts by at most 0.01 eV, or 2% of their mean size. Between gases, such shifts were within about 5% of those of PySCF with all electrons, though each metal had only two or three gases. No larger cell was tried, and no second code has repeated a film. Against hydroxyls' measured O 1s shifts in eight crystalline hydroxides and oxyhydroxides, r²SCAN's were 14% (0.16 eV) off on average, mostly too small, which passes our bar of 25%. LAK's and HSE06's were 12% off. In amorphous InGaZnO₄, ZnGa₂O₄ and ZnAl₂O₄, seven separations of O 1s from a metal's line, less the same in that metal's own oxide, were 92% (0.23 eV) off in r²SCAN, which misses that bar, though the sources themselves scatter by 0.1 to 0.3 eV. The shifts of metal–metal bonds in GaSe and InSe had the right sign and were 33% too small, but are too few for a test. No shift at a vacancy or a hydride was checked."], "members": [{"member": "cell 3, site 151, In 47 (5 O and 1 H)", "note": "Its form leaves a lasting rearrangement of the film.", "r²SCAN": -0.25, "LAK": -0.3, "HSE06": -0.27}, {"member": "cell 4, site 80, In 34 (4 O and 1 H)", "note": "Its form leaves a lasting rearrangement of the film.", "r²SCAN": 0.17, "LAK": 0.16, "HSE06": 0.14}], "agreement": {"margin": 0.05, "all methods": {"on_each_member's_sign": {"agree": 2, "disagree": 0}, "on_each_pair's_order": {"agree": 1, "disagree": 0}}, "LAK against r²SCAN": {"on_each_member's_sign": {"agree": 2, "disagree": 0}, "on_each_pair's_order": {"agree": 1, "disagree": 0}, "mean_difference": -0.03, "mean_absolute_difference_as_percent_of_the_mean_size": 14.3, "mean_absolute_difference_in_changes_between_members_as_percent_of_their_mean_size": 9.5}, "HSE06 against r²SCAN": {"on_each_member's_sign": {"agree": 2, "disagree": 0}, "on_each_pair's_order": {"agree": 1, "disagree": 0}, "mean_difference": -0.025, "mean_absolute_difference_as_percent_of_the_mean_size": 11.9, "mean_absolute_difference_in_changes_between_members_as_percent_of_their_mean_size": 2.4}}}, {"quantity": "the O 1s shift of a hydroxyl's O at charge 0, with the hole, in eV", "methods_and_checks": ["Plane-wave PAW DFT in VASP 6.6.1, with the potentials In_d, Ga_d_GW, Zn, O and H, at 450 eV, in a periodic amorphous cell of about 72 metal atoms, made self-consistent at the one k-point (¼, ¼, ¼). Each run begins with a rough one in PBEsol, which in a charged cell gives a BRMIX warning, as it starts from neutral atoms. Every run is a single point at a structure that r²SCAN relaxed in our DFT code, in a cell that a learned potential had quenched. A defect's structure is a minimum from a search about one site. It needn't be the lowest there, nor its charge the stable one. The cell has one defect for about 100 O, and a uniform background cancels any charge. Its O are matched to the perfect film's by the least movement, which also names any vacant site, and a distance from the defect is from the nearest of that site and its H. r²SCAN and LAK are meta-GGAs, and HSE06 is a screened hybrid. A shift is a core electron's binding energy, as XPS sees it, less its element's mean in the perfect cell. An initial-state shift has no hole, and is that of the depth of r²SCAN's 1s level, for the metals too. A shift with the hole comes from the cost in total energy of taking an electron from one atom's O 1s, In 3d, Ga 2p or Zn 2p shell and out of the cell, while the valence electrons relax, without spin, and the atoms and the other core electrons are held. That cost less the 1s level's depth is set against its mean over eight O, or two atoms of that metal, drawn at random from the perfect cell, and the difference is added to the initial-state shift. A defect's cell is aligned with the perfect one on the levels of the half of the atoms that lie furthest from the defect. The atoms described are any hydroxyl's O, the nearest metal to any H on metal and, where electrons are trapped, the nearby metal or pair of metals whose spheres gain most s electrons in r²SCAN. Beside an H, those must also match the metals that hold the electrons in our DFT code. If that leaves no O or no metal, the most changed one is added, which is that within 4 Å whose 1s level the defect moves most, up or down. In, Ga and Zn count as bonded to O within 2.65, 2.35 and 2.5 Å, and to H within 2.45, 2.2 and 2.25, and H to O within 1.3. An initial-state shift can have the wrong sign beside a defect: in our first 450 or so defects, r²SCAN's hole added 0.4 to 1.0 eV at a hydroxyl, and took 0.3 to 1.0 eV from a metal with trapped electrons, 0.2 ± 0.1 from a hydride's metal and 0.1 ± 0.2 from an O beside a vacancy. Beside a charged defect that was alone, with no free carriers, the shifts would be roughly 0.2 eV higher for each positive charge and lower for each negative one, which can be 100% of them, and that isn't added. The few drawn atoms leave the zero of the shifts with a hole unsure by about 0.04 eV, or 8% of a shift of 0.5 eV. In five defects' cells, a cutoff of 600 eV or four k-points moved r²SCAN's shifts by at most 0.01 eV, or 2% of their mean size. Between gases, such shifts were within about 5% of those of PySCF with all electrons, though each metal had only two or three gases. No larger cell was tried, and no second code has repeated a film. Against hydroxyls' measured O 1s shifts in eight crystalline hydroxides and oxyhydroxides, r²SCAN's were 14% (0.16 eV) off on average, mostly too small, which passes our bar of 25%. LAK's and HSE06's were 12% off. In amorphous InGaZnO₄, ZnGa₂O₄ and ZnAl₂O₄, seven separations of O 1s from a metal's line, less the same in that metal's own oxide, were 92% (0.23 eV) off in r²SCAN, which misses that bar, though the sources themselves scatter by 0.1 to 0.3 eV. The shifts of metal–metal bonds in GaSe and InSe had the right sign and were 33% too small, but are too few for a test. No shift at a vacancy or a hydride was checked."], "members": [{"member": "cell 3, site 151, O 137 (In3)", "note": "Its form leaves a lasting rearrangement of the film.", "r²SCAN": 1.35, "LAK": 1.48, "HSE06": 1.35}, {"member": "cell 4, site 80, O 147 (In3)", "note": "Its form leaves a lasting rearrangement of the film.", "r²SCAN": 1.9, "LAK": 2.03, "HSE06": 1.92}], "agreement": {"margin": 0.05, "all methods": {"on_each_member's_sign": {"agree": 2, "disagree": 0}, "on_each_pair's_order": {"agree": 1, "disagree": 0}}, "LAK against r²SCAN": {"on_each_member's_sign": {"agree": 2, "disagree": 0}, "on_each_pair's_order": {"agree": 1, "disagree": 0}, "mean_difference": 0.13, "mean_absolute_difference_as_percent_of_the_mean_size": 8.0, "mean_absolute_difference_in_changes_between_members_as_percent_of_their_mean_size": 0.0}, "HSE06 against r²SCAN": {"on_each_member's_sign": {"agree": 2, "disagree": 0}, "on_each_pair's_order": {"agree": 1, "disagree": 0}, "mean_difference": 0.01, "mean_absolute_difference_as_percent_of_the_mean_size": 0.6, "mean_absolute_difference_in_changes_between_members_as_percent_of_their_mean_size": 3.6}}}]}